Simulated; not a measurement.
{"formula": "Sm3Ti3O8Se2", "space_group": "P2_1/m", "property": "magnetic ground state among collinear orders", "method": {"name": "r²SCAN+U (U = 1.4 eV on Ti)", "program": "our DFT code", "known_error": "On oxides and halides with a U in our tests, it told rightly whether a magnet has a net moment or is an antiferromagnet in 158 of 184, missed measured ordered moments by 0.3 μB on average, and gave an order to 10 of 11 that really have none. Its competing phases and elements may have used any of our builds. Put on one zero, their energies agreed within 0.13 meV per atom in nine of ten, but about one magnetic run in fifty ended in another state."}, "notes": ["The moments are spins alone, and a site's is that within a sphere whose radius is about 0.4 of its atom's shortest bond.", "A label such as Ti1 counts that element's sites, in the structure's order.", "Sm is calculated as trivalent, with its 4f electrons held in the core, so their moment and levels are left out. Its PAW file is pslibrary's, regenerated with an added f projector that was set by agreement with VASP.", "Sm's empty 4f level may really lie below the conduction band, and narrow the gap.", "A U can give moments to a compound with one d electron that really has none, as it does the metal SrVO₃, and VO₂, whose ions really pair."], "caution": "Some of these results are doubtful; see the notes after them.", "structure": {"cell": {"a": 9.874, "b": 3.857, "c": 13.457, "beta": 111.08}, "sites": [["Sm", "2e", 0.0502, 0.25, 0.1624], ["Sm", "2e", 0.4113, 0.25, 0.5919], ["Sm", "2e", 0.5865, 0.25, 0.9165], ["Ti", "2e", 0.6831, 0.25, 0.2288], ["Ti", "2e", 0.8074, 0.25, 0.5977], ["Ti", "2e", 0.9465, 0.25, 0.4028], ["O", "2e", 0.0017, 0.25, 0.5718], ["O", "2e", 0.1771, 0.25, 0.4284], ["O", "2e", 0.3617, 0.25, 0.7644], ["O", "2e", 0.5559, 0.25, 0.0831], ["O", "2e", 0.6106, 0.25, 0.5306], ["O", "2e", 0.7381, 0.25, 0.3874], ["O", "2e", 0.8729, 0.25, 0.2432], ["O", "2e", 0.8803, 0.25, 0.74], ["Se", "2e", 0.1613, 0.25, 0.9825], ["Se", "2e", 0.3859, 0.25, 0.2524]], "relaxed_in": "r²SCAN+U (U = 1.4 eV on Ti)", "starting_structure": "a calculated one from the Materials Project"}, "values": {"magnetic_order_without_4f_moments": "antiferromagnetic", "kind_of_order_is_decided_in_this_method": true, "net_moment_without_4f_moments_μB_per_formula_unit": 0.0, "site_moments_without_4f_moments_μB": {"Ti1": [0.05, -0.05], "Ti3": [0.63, -0.63]}, "list_of_orders": [{"order": "spins opposed in all of the Ti3–Ti3 pairs at 3.11 Å, none at 3.86 Å, all at 9.87 Å and none at 11.41 Å", "energy_meV_per_magnetic_atom": -1.3}, {"order": "spins opposed in all of the Ti3–Ti3 pairs at 3.11 Å, none at 3.86 Å, all at 9.87 Å and all at 11.41 Å", "energy_meV_per_magnetic_atom": -1.3}, {"order": "the ground state's order (spins opposed in all of the Ti3–Ti3 pairs at 3.11 Å, none at 3.86 Å, none at 9.87 Å and all at 11.41 Å)", "energy_meV_per_magnetic_atom": -1.2}, {"order": "spins opposed in all of the Ti3–Ti3 pairs at 3.11 Å, none at 3.86 Å, none at 9.87 Å and none at 11.41 Å", "energy_meV_per_magnetic_atom": -1.2}, {"order": "spins opposed in half of the Ti3–Ti3 pairs at 3.11 Å, all at 3.86 Å, all at 9.87 Å and half at 11.41 Å", "energy_meV_per_magnetic_atom": -0.1}, {"order": "parallel spins", "energy_meV_per_magnetic_atom": 0}]}, "ground_state": {"method": "r²SCAN+U", "program": "our DFT code", "energy_above_hull_meV_per_atom": 0}, "notes_on_the_results": {"notes": ["By their coarse meshes of k-points, the list's energies can be several meV off.", "Spins are opposed in all of the Ti3–Ti3 pairs at 3.11 Å and in none at 3.86 Å. The spins form alternating (001) layers, 2.4 to 10.1 Å apart. The pairs that O bridges at over 140° are Ti–O–Ti at 3.86 Å (151°), all parallel.", "This is the lowest state found from 12 collinear starts. The list's distances and energies, per magnetic atom, are from rougher runs with fewer k-points, on the structure relaxed from parallel spins. With the two compared states relaxed and with the full k-points, this state lies 1.2 meV per magnetic atom below parallel spins. The order that is lowest in the list has no final run to set against this one, so the pattern of the opposed spins is in doubt. The list leaves out further states, from −0.7 up. The atoms that count as magnetic here are 1/3 of the Ti.", "The electrons with a U may settle in several states, and this is the lowest that a search found in this cell. A run that starts from free atoms' orbitals, with high parallel spins, ends instead in a metal. That lies 3 meV per atom above the lowest state that a search of the orbitals finds, with both on a starting guess that a learned potential had relaxed and DFT hadn't."]}}